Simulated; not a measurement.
{"formula": "Eu3Ir4Ge4", "space_group": "I-43m", "property": "relaxed structure and formation energy", "method": {"name": "r²SCAN", "program": "dft", "known_error": "On alloys and other crystals with few anions or none in our tests, it missed measured formation enthalpies by 0.05 eV per atom and volumes by 1.5% on average. Its competing phases and elements may have used any of our builds. Put on one zero, their energies agreed within 0.13 meV per atom in nine of ten, but about one magnetic run in fifty ended in another state."}, "notes": ["A learned potential took the relaxation's first steps, and DFT finished it. No distortion of lower symmetry was looked for, except any that an order of spins or orbitals brings, so the crystal may be unstable against one.", "The values with spin–orbit coupling rest on a further run, with no atom moved and the spins started along c. All the others leave it out.", "The hull is built from a list of measured and predicted phases of these elements, in the same method. Most of those were relaxed by a learned potential and then loosely by DFT, which in a few left the potential's cell as it was.", "In our tests the cohesive energies of 22 transition metals missed by 0.4 eV per atom on average, and a compound carries its elements' errors in proportion.", "The states at the Fermi level are averaged over about 0.1 eV.", "The formation energy is relative to distorted bcc Eu (antiferromagnetic in r²SCAN), fcc Ir and diamond Ge.", "Our list of phases has no other structure of this formula, so none was compared.", "r²SCAN puts Eu's filled 4f levels too high, which narrows the gap of a compound of divalent Eu or closes it, and its volume can be 5% too small.", "r²SCAN can choose the wrong magnetic order in a metal."], "caution": "Some of these results are doubtful; see the notes after them.", "values": {"formation_energy_eV_per_atom": -0.764, "energy_above_hull_meV_per_atom": 7, "cohesive_energy_eV_per_atom": 5.36, "band_gap_eV": 0.0, "states_at_fermi_level_per_eV_per_atom": 0.76, "unenhanced_sommerfeld_coefficient_mJ_per_K2_per_mol_of_atoms": 1.8, "density_g_per_cm3": 11.24, "volume_Å3_per_atom": 20.34, "magnetic_order": "antiferromagnetic", "kind_of_order_is_decided_in_this_method": false, "net_moment_μB_per_formula_unit": 0.0, "formation_energy_with_spin_orbit_eV_per_atom": -0.757, "band_gap_with_spin_orbit_eV": 0.0, "states_at_fermi_level_with_spin_orbit_per_eV_per_atom": 1.02, "dimensions_of_bonding": 3, "is_polar": false, "nearest_neighbours_Å": {"Ir–Ge": 2.38, "Eu–Ge": 3.14}, "neighbours": {"Eu": "8 Ge (4 at 3.14 and 4 at 3.67 Å), 4 Ir at 3.16 Å and 4 Eu at 3.82 Å", "Ir": "4 Ge (1 at 2.38 and 3 at 2.53 Å), 3 Ir at 2.86 Å and 3 Eu at 3.16 Å", "Ge": "4 Ir (1 at 2.38 and 3 at 2.53 Å) and 6 Eu (3 at 3.14 and 3 at 3.67 Å)"}, "lowest_mixture_of_other_formulas": [{"formula": "EuIrGe", "space_group": "P4/nmm", "share_of_atoms": 0.545, "formation_energy_eV_per_atom": -0.765, "structure_is_from": "OQMD"}, {"formula": "EuIr2Ge2", "space_group": "I4/mmm", "share_of_atoms": 0.455, "formation_energy_eV_per_atom": -0.778, "structure_is_from": "the Materials Project"}], "energy_above_that_mixture_meV_per_atom": 7}, "structure": {"cell": {"a": 7.649}, "sites": [["Eu", "6b", 0, 0.5, 0.5], ["Ir", "8c", 0.1324, 0.1324, 0.1324], ["Ge", "8c", 0.3117, 0.3117, 0.3117]], "relaxed_in": "r²SCAN", "before_relaxation": {"source": "a calculated one from the Materials Project", "space_group": "I-43m", "cell": {"a": 7.73}, "sites": [["Eu", "6b", 0, 0.5, 0.5], ["Ir", "8c", 0.1319, 0.1319, 0.1319], ["Ge", "8c", 0.3112, 0.3112, 0.3112]]}}, "notes_on_the_results": {"notes": ["The relaxed crystal is itself among the listed phases, one from the Materials Project, and the Materials Project or the COD lists a sample in its space group.", "The magnetic order is undecided, since the lowest states are too close to rank with confidence.", "Spin–orbit coupling's change in the states at the Fermi level is so large that it may come from a sharp peak in the density of states, and is then unreliable."]}, "run_times": {"relaxation_and_ground_state": ["r²SCAN single point, 4 runs (11 atoms, spin-polarised): from 13 s (4×4×4 k-mesh) to 47 s (8×8×8 k-mesh) on 4 vCPUs (AMD EPYC), summing to 1.8 min.", "r²SCAN single point, 3 runs (22 atoms, spin-polarised): from 18 s (108 k-points, light settings) to 50 s (256 k-points) on 16 vCPUs (AMD EPYC), summing to 95 s.", "r²SCAN relaxation (11 atoms, 6×6×6 k-mesh, spin-polarised, 4 steps): 12 s on 16 vCPUs (AMD EPYC).", "r²SCAN single point with band energies (22 atoms, 256 k-points, bands at 80 k-points, spin-polarised): 2.5 min on 16 vCPUs (AMD EPYC).", "r²SCAN single point with density of states (22 atoms, 54 k-points, 432-point k-mesh for the density of states, spin-polarised): 61 s on 16 vCPUs (AMD EPYC).", "r²SCAN+SOC single point with density of states (22 atoms, 54 k-points, 432-point k-mesh for the density of states): 41 min on 16 vCPUs (AMD EPYC).", "Together these used 12 vCPU-hours."]}}